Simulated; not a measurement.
{"formula": "CrV(PO4)2F2", "space_group": "P-1", "property": "magnetic ordering temperature, exchange couplings and magnons", "method": {"name": "r²SCAN+U (U = 1 eV on Cr and 1 eV on V) fit to collinear orders' energies, with a classical Monte Carlo", "program": "The DFT code and UppASD 6.0.2", "known_error": "On oxides and fluorides with a U it was mostly too low, and came within a quarter of the measured ordering temperature for 7 of 9 in our first test but only 1 of 11 in a second, where it gave 0.1 to 2 times the measured one, and it was far too high for a ferromagnetic iodide."}, "notes": ["These values belong to the calculated collinear order, which may well not be the real one, and another order would have others.", "The couplings are from the energies of collinear orders, with the relaxed crystal held. 14 runs were made, in cells of up to 28 atoms. The k-meshes have 60 to 72 points.", "They are fitted to E = −Σ J e·e over pairs of unit vectors, so a positive J favours parallel spins. There are 7 couplings, out to 7.4 Å, which take in those of longer bonds. They have as many terms as there are energies, so nothing tests the fit.", "The model leaves out anisotropy, which can hold a collinear order against a small gain.", "The Curie–Weiss temperature is much rougher than an ordering temperature, and can have the wrong sign where couplings compete.", "A coupling's neighbours are the number of such pairs that an atom of its first site has, on average.", "With the same couplings, quantum spins S would have mean-field and Curie–Weiss temperatures (S + 1)/S times as large as these classical ones.", "With a U the couplings and magnons may still be too strong. Classical spins order too low, which can hide that in the temperature.", "The remaining notes are on the crystal's structure and ground state.", "In our tests on oxides, the gap in r²SCAN with a U missed measured ones by 0.5 eV on average, and was about as often too wide as too narrow.", "r²SCAN+U can choose the wrong magnetic order, or give one to a crystal that really has none."], "caution": "The crystal's structure or ground state is in some doubt; see the notes after the results.", "structure": {"cell": {"a": 5.024, "b": 5.155, "c": 7.194, "alpha": 110.24, "beta": 107.73, "gamma": 93.76}, "sites": [["Cr", "1a", 0, 0, 0], ["V", "1h", 0.5, 0.5, 0.5], ["P", "2i", 0.0838, 0.3736, 0.7486], ["O", "2i", 0.1484, 0.1385, 0.8236], ["O", "2i", 0.1646, 0.6648, 0.9207], ["O", "2i", 0.2471, 0.3665, 0.5943], ["O", "2i", 0.2399, 0.6855, 0.3858], ["F", "2i", 0.3539, 0.1865, 0.2428]], "relaxed_in": "r²SCAN+U (U = 1 eV on Cr and 1 eV on V)", "starting_structure": "a calculated one from the Materials Project"}, "values": {"curie_temperature_K": null, "mean_field_temperature_K": 17, "curie_weiss_temperature_K": 17, "model_keeps_the_order": false, "magnon_bandwidth_meV": null, "mean_spins_with_what_they_induce_μB": {"Cr": 3.0}, "chief_couplings": [{"pair": "Cr–Cr", "distance_Å": 5.02, "neighbours": 2, "J_meV": 0.05}, {"pair": "Cr–Cr", "distance_Å": 5.15, "neighbours": 2, "J_meV": 1.36}, {"pair": "Cr–Cr", "distance_Å": 6.96, "neighbours": 2, "J_meV": 0.05}, {"pair": "Cr–Cr", "distance_Å": 7.19, "neighbours": 2, "J_meV": 0.01}, {"pair": "Cr–Cr", "distance_Å": 7.25, "neighbours": 2, "J_meV": 0.59}, {"pair": "Cr–Cr", "distance_Å": 7.25, "neighbours": 2, "J_meV": -0.11}, {"pair": "Cr–Cr", "distance_Å": 7.42, "neighbours": 2, "J_meV": 0.19}]}, "ground_state": {"method": "r²SCAN+U", "program": "dft", "energy_above_hull_meV_per_atom": 49, "magnetic_order": "ferromagnetic", "kind_of_order_is_decided_in_this_method": false}, "notes_on_the_results": {"notes": ["All of one atom's couplings add up to: Cr +4.27 meV.", "Cooling periodic samples in UppASD finds nothing that counts as another order, but minimising the model's energy in our own scripts finds a coplanar state, such as a spiral, 0.01 meV per spin below this order. That gain is 0.4% of that state's energy. In that state the Cr–Cr pairs at 5.02 Å that are parallel in this order have a mean cosine of +0.01, and the Cr–Cr pairs at 7.25 Å that are parallel in this order have a mean cosine of +0.43.", "In a classical Monte Carlo (UppASD) a sample that wasn't shaped for the lower state orders at 6.9 K, against 17 K in mean field. Since that state isn't the collinear order that was calculated, only the mean-field figure, which is nearly the same for both, is given as a value. In one direction the order has next to no stiffness, so the Monte Carlo's figure depends much on the shape of the sample that was simulated, and isn't given as a value.", "The remaining notes are on the crystal's structure and ground state.", "The magnetic order is undecided, since the lowest states are too close to rank with confidence.", "The gap depends on the order: in r²SCAN+U and on the same k-points, another state, with opposed spins and no net moment, has a gap that is 0.09 eV wider."]}, "run_times": {"this_property": ["r²SCAN+U single point, 14 runs (28 atoms, spin-polarised): from 17 s to 30 s (both of those: 72 k-points) on 16 vCPUs (AMD EPYC), summing to 5.5 min.", "UppASD, classical Heisenberg Monte Carlo temperature scan with the model's ground state (1 spin and 7 couplings per cell, supercells of some thousands of spins): 40 s on 16 vCPUs (AMD EPYC).", "Together these used 99 vCPU-minutes."]}}